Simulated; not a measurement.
{"formula": "Pd6Ag2BAs", "space_group": "R-3", "property": "optical response and colour of a metal", "method": {"name": "r²SCAN", "program": "dft", "known_error": "In our tests on 21 metals, its reflectance near 633 nm missed the measured one by 4 percentage points in the median, but by 19 to 28 in copper, TiN and AuAl₂, and in an earlier test by 38 in VN."}, "notes": ["The spectrum is that of independent particles, without local fields or spin–orbit coupling. The free electrons' damping isn't calculated, but taken as 0.1 eV. The transitions between bands are smeared by 0.1 eV, and their lifetimes, which would smooth peaks and dips, are left out.", "A reflectance is a flat surface's at normal incidence, and the colour is that of its mirror reflection in daylight. They and ε are means over polarisations. The film is free-standing and has that mean ε, and the sunlight is AM1.5G. The sphere is far smaller than the wavelength, and a value for a range is a mean over photon energy.", "r²SCAN puts the filled d bands of Ag too high, so any transitions from them begin too low, in a true metal by some tenths of an eV.", "The lowest plasmon is taken as the first energy at which ε₁ rises through zero with an ε₂ under 2, or under 5 if that zero is sharp."], "structure": {"cell": {"a": 6.564, "c": 12.569}, "sites": [["Pd", "18f", 0.0417, 0.2723, 0.0982], ["Ag", "6c", 0, 0, 0.2877], ["B", "3a", 0, 0, 0], ["As", "3b", 0, 0, 0.5]], "relaxed_in": "r²SCAN", "starting_structure": "a calculated one from the Alexandria database"}, "values": {"unscreened_plasma_energy_of_free_electrons_eV": 3.23, "least_unscreened_plasma_energy_over_polarisations_eV": 3.04, "polarisation_of_plasmon_and_onset": "none, as they are those of the mean ε", "lowest_plasmon_eV": null, "interband_onset_eV": null, "reflectance_percent": {"450 nm": 53, "550 nm": 54, "633 nm": 54, "650 nm": 55}, "permittivity_at_633_nm": {"ε1": 0.7, "ε2": 21}, "interband_ε2": {"0.5 eV": 53, "0.75 eV": 37, "1 eV": 28, "1.25 eV": 25, "1.5 eV": 24, "2 eV": 21, "3 eV": 12, "5 eV": 6.2}, "colour_CIELAB": {"L*": 78, "a*": -1, "b*": 1, "C*": 1}, "sunlight_absorbed_by_an_opaque_piece_percent": 44, "daylight_through_a_10_nm_film_percent": 23, "width_of_hyperbolic_range_eV": 0.0, "absorption_of_a_small_sphere_in_water_um2_per_um3": {"400 to 700 nm": 16, "700 to 1350 nm": 5.2}, "mean_interband_ε2_from_800_to_2500_nm": 32}, "ground_state": {"method": "r²SCAN", "program": "dft", "energy_above_hull_meV_per_atom": 46, "magnetic_order": "none"}, "notes_on_the_results": {"notes": ["The free electrons' plasma energy is 3.23 eV (3.3 across c and 3.0 along c). The mean ε₁ first rises through zero at 0.94 eV, but with an ε₂ of 30 that is too damped to count as a plasmon. The mean ε has no plasmon up to 24 eV.", "The mean ε₂ of the transitions between bands is already over 1 at 0.3 eV, the lowest energy that is looked at, so no onset is given.", "At 633 nm, by axis, ε is −0.59 + 20i across c and 3.3 + 24i along c.", "The absorption of a small sphere of it in water has no strong, clear peak between 0.5 and 5 eV, but rises to 68 μm² per μm³ by 5 eV. The sphere's plasmon needs ε₁ near −3.5 and a small ε₂.", "From 5.80 eV to 7.22 eV, ε₁ is negative for one polarisation and positive for another, and that is the widest of several such stretches. But to count as hyperbolic it has to be larger in size than ε₂ in both, and no such range is 0.05 eV wide. Within that stretch it comes nearest at 6.53 eV, where ε is −0.57 + 4.7i across c and 0.64 + 5.2i along c.", "The remaining notes are on the crystal's structure and ground state.", "The crystal's relaxation began in space group P-1 with 10 atoms in the primitive cell, and ended within 0.03 Å of the higher symmetry of space group R-3."]}, "run_times": {"this_property": ["r²SCAN single point with independent-particle optics (10 atoms, 441 k-points, 163 bands, k·p interpolation between the k-points): 1.8 min on 16 vCPUs (AMD EPYC)."]}}